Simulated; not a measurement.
{"formula": "LaSc5Al4", "space_group": "P4/mmm", "property": "relaxed structure and formation energy", "method": {"name": "r²SCAN", "program": "dft", "known_error": "On alloys and other crystals with few anions or none in our tests, it missed measured formation enthalpies by 0.05 eV per atom and volumes by 1.5% on average. Its competing phases and elements may have used any of our builds. Put on one zero, their energies agreed within 0.13 meV per atom in nine of ten, but about one magnetic run in fifty ended in another state."}, "notes": ["A learned potential took the relaxation's first steps, and DFT finished it. No distortion of lower symmetry was looked for, except any that an order of spins or orbitals brings, so the crystal may be unstable against one.", "The hull is built from a list of measured and predicted phases of these elements, in the same method. Most of those were relaxed by a learned potential and then loosely by DFT, which in a few left the potential's cell as it was.", "In our tests the cohesive energies of 22 transition metals missed by 0.4 eV per atom on average, and a compound carries its elements' errors in proportion.", "The states at the Fermi level are averaged over about 0.1 eV.", "A label such as Sc1 counts that element's sites, in the structure's order.", "The formation energy is relative to double hcp La, hcp Sc (ferromagnetic in r²SCAN, unlike the real metal; the moments lower that metal by about 40 meV per Sc atom) and fcc Al.", "Our list of phases has no other structure of this formula, so none was compared."], "values": {"formation_energy_eV_per_atom": -0.366, "energy_above_hull_meV_per_atom": 48, "cohesive_energy_eV_per_atom": 4.21, "band_gap_eV": 0.0, "states_at_fermi_level_per_eV_per_atom": 0.5, "unenhanced_sommerfeld_coefficient_mJ_per_K2_per_mol_of_atoms": 1.17, "density_g_per_cm3": 3.65, "volume_Å3_per_atom": 21.48, "magnetic_order": "none", "dimensions_of_bonding": 3, "is_polar": false, "nearest_neighbours_Å": {"Sc–Al": 2.92, "La–La": 3.37}, "neighbours": {"La": "4 La at 3.37 Å and 8 Sc at 3.56 Å [cuboctahedron]", "Sc1": "8 Al at 2.92 Å and 6 Sc at 3.37 Å", "Sc2": "4 Al at 2.93 Å, 5 Sc (4 at 3.37 and 1 at 3.42 Å) and 4 La at 3.56 Å", "Sc3": "8 Al (4 at 2.92 and 4 at 2.95 Å) and 6 Sc (5 at 3.37 and 1 at 3.42 Å)", "Al1": "8 Sc (4 at 2.93 and 4 at 2.95 Å)", "Al2": "8 Sc at 2.92 Å [cube]"}, "shortest_distances_of_other_pairs_Å": {"Al–Al": 3.37}, "lowest_mixture_of_other_formulas": [{"formula": "Sc2Al", "space_group": "P6_3/mmc", "share_of_atoms": 0.6, "formation_energy_eV_per_atom": -0.376, "structure_is_from": "the Materials Project"}, {"formula": "LaAl", "space_group": "Cmcm", "share_of_atoms": 0.2, "formation_energy_eV_per_atom": -0.466, "structure_is_from": "the Materials Project"}, {"formula": "ScAl", "space_group": "Pbam", "share_of_atoms": 0.2, "formation_energy_eV_per_atom": -0.479, "structure_is_from": "OQMD"}], "energy_above_that_mixture_meV_per_atom": 48}, "structure": {"cell": {"a": 3.373, "c": 18.873}, "sites": [["La", "1a", 0, 0, 0], ["Sc", "1d", 0.5, 0.5, 0.5], ["Sc", "2h", 0.5, 0.5, 0.1402], ["Sc", "2h", 0.5, 0.5, 0.3216], ["Al", "2g", 0, 0, 0.2301], ["Al", "2g", 0, 0, 0.4107]], "relaxed_in": "r²SCAN", "before_relaxation": {"source": "a calculated one from the Alexandria database", "space_group": "P4/mmm", "cell": {"a": 3.391, "c": 18.614}, "sites": [["La", "1a", 0, 0, 0], ["Sc", "1d", 0.5, 0.5, 0.5], ["Sc", "2h", 0.5, 0.5, 0.1369], ["Sc", "2h", 0.5, 0.5, 0.3204], ["Al", "2g", 0, 0, 0.2279], ["Al", "2g", 0, 0, 0.4101]]}}, "notes_on_the_results": {"notes": ["The relaxed crystal is itself among the listed phases, one from Alexandria.", "No lower state came from starting with parallel or opposed spins."]}, "run_times": {"relaxation_and_ground_state": ["The learned potential PET-MAD, first guess at the structure, which DFT may not use (10 atoms): 12 s on 4 vCPUs (AMD EPYC).", "r²SCAN single point, 12 runs: from 9 s (10 atoms, 50 k-points, spin-polarised) to 24 s (10 atoms, 144 k-points, spin-polarised, light settings) on 4 vCPUs (AMD EPYC), summing to 3.0 min.", "r²SCAN single point, 2 runs (20 atoms, spin-polarised, light settings): 10 s (81 k-points) and 10 s (98 k-points) on 16 vCPUs (AMD EPYC).", "r²SCAN relaxation (10 atoms, 196 k-points, 5 steps): 9 s on 16 vCPUs (AMD EPYC).", "r²SCAN single point with band energies (10 atoms, 256 k-points, bands at 126 k-points): 7 s on 16 vCPUs (AMD EPYC).", "Together these used 22 vCPU-minutes."]}}